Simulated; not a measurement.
{"formula": "ScV6Sn4", "space_group": "R-3m", "property": "a calculation that gave no result", "of": {"calculation": "magnetocrystalline anisotropy", "settings": {"functional": "r2SCAN", "self-consistent": false}}, "method": {"name": "magnetocrystalline anisotropy, for the crystal as relaxed in r²SCAN", "program": "dft"}, "notes": ["The remaining notes are on the crystal's structure and ground state.", "r²SCAN can give a metal moments that are too large, or that the real one lacks, and can choose the wrong order."], "caution": "The crystal's structure or ground state is in some doubt; see the notes after the results.", "structure": {"cell": {"a": 5.529, "c": 21.794}, "sites": [["Sc", "3a", 0, 0, 0], ["V", "18h", 0.1524, 0.8476, 0.4399], ["Sn", "6c", 0, 0, 0.1284], ["Sn", "6c", 0, 0, 0.3295]], "relaxed_in": "r²SCAN", "starting_structure": "a calculated one from the Open Quantum Materials Database"}, "ground_state": {"method": "r²SCAN", "program": "dft", "energy_above_hull_meV_per_atom": 31, "magnetic_order": "antiferromagnetic"}, "notes_on_the_results": {"notes": ["The anisotropy is not settled, since the spins' response to spin–orbit coupling comes out unstable. An unstable response may be the method's fault, or the calculated collinear order may be no minimum.", "The remaining notes are on the crystal's structure and ground state.", "In its magnetic order, a distortion strains the crystal by up to 1.1% and shifts atoms by up to 0.08 Å, which is averaged out in the structure that is given."]}, "run_times": {"this_calculation": ["r²SCAN single point with force-theorem magnetic anisotropy, stopped by an error, 3 runs (11 atoms, 192 k-points, spin-polarised): 88 s to 4.3 min each on 16 vCPUs (AMD EPYC), summing to 7.4 min."]}}